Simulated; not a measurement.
{"formula": "Na2BaPa2O7", "space_group": "I4/mmm", "property": "refractive index and optical absorption", "method": {"name": "r²SCAN by independent particles, moved to HSE06's gap, without excitons, local fields, phonons or spin–orbit coupling", "program": "dft", "known_error": "In our tests on 54 crystals with direct gaps over 1.2 eV, it missed the refractive index measured below the gap by 3% on average, while Abbe numbers were about a quarter too high, and absorption near the edge was often only half the measured."}, "notes": ["If p, d or f levels of Pa form a band edge, spin–orbit coupling mixes them, which can brighten a weak or forbidden transition, though not one that parity forbids, and can shrink the spread between polarisations. r²SCAN misplaces the f levels of Pa, so the transitions from or to them are unreliable.", "The onsets share the error of HSE06's gap. In our three tests on gaps that end in an empty f level, HSE06 without spin–orbit coupling lay 0 to 1.1 eV above the measured optical gap.", "The remaining notes are on the crystal's structure and ground state.", "Few compounds of Pa have been made, so a missing competing phase is likelier than usual.", "Where empty 5f levels set the gap, that in r²SCAN can be far narrower than a hybrid functional's, and we haven't tested it against measurement.", "With spin–orbit coupling a gap in r²SCAN is usually too narrow, so it needn't be nearer the real one than the gap without."], "caution": "Some of these results are doubtful; see the notes after them.", "values": {"refractive_index_at_long_wavelengths": 1.87, "electronic_permittivity": 3.51, "refractive_index_at_589_nm": 1.91, "refractive_index_at_589_nm_by_polarisation": {"across c": 1.89, "along c": 1.93}, "birefringence_at_long_wavelengths": 0.04, "birefringence_at_589_nm": 0.04, "abbe_number": 37, "onset_of_direct_absorption_at_1_per_μm_eV": 5.48, "onset_above_band_gap_eV": 0.36, "onset_of_direct_absorption_at_10_per_μm_eV": 5.91, "direct_absorption_at_589_nm_per_μm": 0, "efficiency_of_an_ideal_solar_cell_0.5_μm_thick_by_direct_absorption_percent": 0.0}, "structure": {"cell": {"a": 4.398, "c": 20.338}, "sites": [["Na", "4d", 0, 0.5, 0.25], ["Ba", "2a", 0, 0, 0], ["Pa", "4e", 0, 0, 0.391], ["O", "2b", 0, 0, 0.5], ["O", "4e", 0, 0, 0.2901], ["O", "8g", 0, 0.5, 0.0969]], "relaxed_in": "r²SCAN", "starting_structure": "a calculated one from the Alexandria database"}, "ground_state": {"method": "r²SCAN", "program": "dft", "energy_above_hull_meV_per_atom": 7, "magnetic_order": "none"}, "notes_on_the_results": {"notes": ["Every transition is moved up by 1.51 eV, which makes the least direct gap 5.12 eV, as in HSE06. That is also its band gap.", "The transition across r²SCAN's least direct gap, at Γ, is weak: its Kane energy 2|p|²/m is 0.04 eV, as a mean over polarisations (0.06 across c and 0.00 along c). That is summed over the 2 transitions within about 0.03 eV of the lowest. The first transition at that point whose mean Kane energy is 1 eV or more lies 2.18 eV higher.", "Direct absorption that is under 1 per μm, but can still matter in a thick piece, begins at the least direct gap of 5.12 eV.", "Some polarisation reaches 1 per μm at 5.41 eV, and at 5.60 eV all of them do, a spread of 0.19 eV. By axis, it is first reached at 5.60 eV across c and 5.41 eV along c.", "Up to 12 eV, the mean ε₂, smoothed by 0.1 eV, has peaks of 3.7 at 6.7 eV, 4.9 at 8.6 eV and 4.9 at 9.5 eV.", "Spin–orbit coupling, which is left out, narrows the least direct gap by 0.53 eV, and may move the onsets by as much."]}, "run_times": {"this_property": ["HSE06 single point with band energies (12 atoms, 25 k-points, bands at 4 k-points): 52 s on 16 vCPUs (AMD EPYC).", "r²SCAN single point with independent-particle optics (12 atoms, 100 k-points, 50-point k-mesh for the optics, 118 bands, k·p interpolation between the k-points): 60 s on 4 vCPUs (Intel Xeon).", "r²SCAN single point with independent-particle optics (12 atoms, 100 k-points, 1 k-point for the optics, 52 empty bands): 18 s on 4 vCPUs (Intel Xeon).", "Together these used 19 vCPU-minutes."]}}